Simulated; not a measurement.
{"formula": "La(SO4)(OH)", "space_group": "P2_1/c", "property": "relaxed structure and formation energy", "method": {"name": "r²SCAN", "program": "dft", "known_error": "On oxides and halides in our tests, it missed measured formation enthalpies by 0.07 eV per atom and volumes by 1% on average. Its competing phases and elements may have used any of our builds. Put on one zero, their energies agreed within 0.13 meV per atom in nine of ten, but about one magnetic run in fifty ended in another state."}, "notes": ["A learned potential took the relaxation's first steps, and DFT finished it. No distortion of lower symmetry was looked for, except any that an order of spins or orbitals brings, so the crystal may be unstable against one.", "The hull is built from a list of measured and predicted phases of these elements, in the same method. Most of those were relaxed by a learned potential and then loosely by DFT, which in a few left the potential's cell as it was.", "A label such as O1 counts that element's sites, in the structure's order.", "Our list of phases has no other structure of this formula, so none was compared.", "The gap in r²SCAN is typically 20 to 30% too narrow, by our tests."], "structure": {"cell": {"a": 4.555, "b": 12.678, "c": 7.185, "beta": 111.21}, "sites": [["La", "4e", 0.1601, 0.0666, 0.3018], ["H", "4e", 0.2101, 0.6537, 0.968], ["S", "4e", 0.4004, 0.144, 0.8858], ["O", "4e", 0.1958, 0.0696, 0.9483], ["O", "4e", 0.225, 0.2424, 0.8151], ["O", "4e", 0.2364, 0.5865, 0.037], ["O", "4e", 0.3119, 0.665, 0.4427], ["O", "4e", 0.4677, 0.094, 0.7198]], "relaxed_in": "r²SCAN", "before_relaxation": {"source": "a guess, made by putting other elements into another crystal's structure, and relaxing or resizing it with learned potentials", "space_group": "P2_1/c", "cell": {"a": 4.556, "b": 12.651, "c": 7.163, "beta": 111.36}, "sites": [["La", "4e", 0.1606, 0.0668, 0.3039], ["H", "4e", 0.2044, 0.6548, 0.9643], ["S", "4e", 0.399, 0.1437, 0.8867], ["O", "4e", 0.1915, 0.0701, 0.9485], ["O", "4e", 0.226, 0.2422, 0.8108], ["O", "4e", 0.2327, 0.5876, 0.0339], ["O", "4e", 0.3162, 0.6655, 0.439], ["O", "4e", 0.4693, 0.0919, 0.7228]]}}, "values": {"formation_energy_eV_per_atom": -2.302, "energy_above_hull_meV_per_atom": 0, "cohesive_energy_eV_per_atom": 5.23, "band_gap_eV": 5.34, "gap_is_direct": false, "least_direct_gap_eV": 5.36, "density_g_per_cm3": 4.33, "volume_Å3_per_atom": 12.09, "magnetic_order": "none", "dimensions_of_bonding": 3, "is_polar": false, "nearest_neighbours_Å": {"H–O": 0.97, "S–O": 1.46, "La–O": 2.44}, "neighbours": {"La": "9 O at 2.44 to 2.84 Å [1 more O at 3.47 Å]", "H": "1 O at 0.97 Å, facing 1 O at 2.37 Å (O–H···O 154°)", "S": "4 O at 1.46 to 1.50 Å", "O1 and O5": "1 S at 1.48 to 1.50 Å and 2 La at 2.59 to 2.84 Å", "O2 and O4": "1 S at 1.46 to 1.47 Å and 1 La at 2.44 to 2.56 Å", "O3": "1 H at 0.97 Å and 3 La (1 at 2.49, 1 at 2.51 and 1 at 2.58 Å)"}, "shortest_distances_of_other_pairs_Å": {"La–La": 3.76}, "lowest_mixture_of_other_formulas": [{"formula": "La2(SO4)3", "space_group": "C2/c", "share_of_atoms": 0.531, "formation_energy_eV_per_atom": -2.341, "structure_is_by_analogy": true}, {"formula": "La2O2(SO4)", "space_group": "C2/c", "share_of_atoms": 0.281, "formation_energy_eV_per_atom": -2.959, "structure_is_from": "the Materials Project"}, {"formula": "H2O", "space_group": "Cmc2_1", "share_of_atoms": 0.188, "formation_energy_eV_per_atom": -1.045, "structure_is_from": "the Materials Project"}], "energy_above_that_mixture_meV_per_atom": -30}, "measured": ["Measured: optical gap 5.18 eV (powder, direct-gap extrapolation, UV-vis absorption).", "Measured: optical gap 5.18 eV (powder, direct-gap Tauc exponent, UV-vis absorption)."], "notes_on_the_results": {"notes": ["Through its 9 O, La shares a face with 1 La, edges with 2 La, and corners with 2 La and 6 S. Through its 4 O, S shares corners with 6 La.", "The formation energy is relative to double hcp La, H₂ molecules, orthorhombic S₈ and O₂ molecules.", "The relaxed crystal is itself among the listed phases, one built by analogy with a form of PrHSO₅.", "No moments survive from a start with parallel spins.", "The band gap is indirect, from the zone-boundary point k = (0.5, 0.5, −0.5) to Γ. The least direct gap lies at the zone-boundary point k = (0.5, 0.5, −0.5). Here k is in the reciprocal axes of the conventional cell."]}, "run_times": {"relaxation_and_ground_state": ["The learned potential PET-MAD, first guess at the structure, which DFT may not use (32 atoms): 12 s on 4 vCPUs (Intel Xeon).", "r²SCAN single point, 2 runs (32 atoms): 12 s (96 k-points) and 30 s (24 k-points, spin-polarised) on 16 vCPUs (Intel Xeon).", "r²SCAN relaxation (32 atoms, 24 k-points, 8 steps): 20 s on 16 vCPUs (Intel Xeon).", "r²SCAN single point with band energies, 3 runs (32 atoms, 24 k-points): from 21 s (bands at 46 k-points) to 24 s (bands at 86 k-points) on 16 vCPUs (Intel Xeon), summing to 68 s.", "Together these used 35 vCPU-minutes."]}}